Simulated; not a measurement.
{"material": "amorphous Ge₅₀Sb₁₂Te₃₈", "family": "selector and phase-change alloys", "design": {"base": "Ge", "second": "Te", "second_percent": 38, "third": "Sb", "third_percent": 12, "fourth": null, "fourth_percent": 0}, "nominal_atomic_percent": {"Ge": 50.0, "Sb": 12.0, "Te": 38.0}, "method": "One cell of this glass, which learned potentials quenched from the melt and DFT then relaxed. One cell's values scatter about the glass's. The melts were cooled under a load, which was chosen to bring six trial glasses near their measured densities. So fast a quench leaves more disorder than a real glass has, and the composition may really crystallise or unmix. VASP then calculated the cells in r²SCAN+rVV10 at one k-point, without spin. A cell counts as relaxed if no force is over 0.15 eV/Å. A learned potential proposes how the ions follow a strain or a field, and directions in which it slides are pinned. That can leave one cell's modulus a fifth too high. The moduli are Voigt's averages, an upper bound. Neighbours are counted within 0.4 Å of the sum of their covalent radii but not across four-membered rings, and their means are over the atoms. The mean bond length averages each kind of bond's median. The formation energy is from the elements' crystals and molecules, whose runs had their own cutoff and k-meshes, with no correction. The electrons' responses are plain r²SCAN's. The spectrum is of independent electrons on a finer mesh, with the empty bands raised by HSE06's shift. Tauc's line is fitted where α is 100,000 to 400,000 per cm. The index is at 1550 nm, from that spectrum alone. The index leaves out the defects' absorption, below the Tauc gap or under 0.25 eV in r²SCAN. A nearly gapless cell's index can be a fifth from the others'.", "check_against_measurements": {"summary": "Against measurements on chalcogenide films and glasses, this method's mean error, and its root-mean-square error in a change, were: density 3% low and 4% (32 cases, and 1 with no value); Young's modulus 14% low and 20% (32 cases); index 7% high and 11% (18 cases); dielectric constant κ 4% high and 24% (8 cases, and 2 with no value); Tauc gap 22% low and 29% (27 cases). Over amorphous materials of all sorts, they were 1% high and 2% for 50 bond lengths, and 1% high and 13% for 53 coordination numbers. Between like materials the Tauc gap did no better than predicting no change. There were too few cases to judge dielectric constant κ. No formation energy or thermal conductivity was compared.", "properties": {"density": {"bar": "met", "least_change_taken_as_resolved": "10%"}, "Young's modulus": {"bar": "missed, with an error in a change of 20%, against a bar of 13% and 44% for predicting no change", "least_change_taken_as_resolved": "22%"}, "refractive index": {"bar": "missed, with an error in a change of 11%, against a bar of 3.5% and 22% for predicting no change", "least_change_taken_as_resolved": "13%"}, "mean bond length": {"bar": "missed, with an error in a change of 2.7% among films, against a bar of 2% and 22% for predicting no change", "least_change_taken_as_resolved": "4%"}, "mean coordination number": {"bar": "missed, with an error in a change of 13% (15% among films), against a bar of 10% and 69% for predicting no change", "least_change_taken_as_resolved": "17%"}}, "failed": {"Tauc gap, between like materials": "an error in a change of 29%, against a bar of 9% and 24% for predicting no change"}}, "atoms_in_the_cell": {"Ge": 50, "Sb": 12, "Te": 38}, "density_g_per_cm3": 5.417, "youngs_modulus_gpa": 32.239, "mean_coordination": 3.16, "mean_bond_length_angstrom": 2.645, "formation_energy_ev_per_atom": 0.096, "bulk_modulus_gpa": 21.701, "shear_modulus_gpa": 12.871, "failures": [], "structure_from_the_learned_potential": {"cubic_cell_side_angstrom": 14.379, "positions_angstrom": {"Ge": [[8.179, 8.198, 0.002], [2.391, 8.912, 13.41], [4.491, 0.735, 10.493], [6.88, 7.417, 12.329], [12.436, 0.82, 9.516], [11.063, 1.343, 11.555], [11.776, 8.732, 3.845], [8.648, 4.799, 1.772], [12.443, 6.284, 7.165], [2.843, 3.015, 5.662], [3.943, 5.297, 1.982], [1.763, 5.173, 13.583], [0.741, 11.419, 3.39], [12.406, 13.292, 5.649], [14.275, 7.695, 6.328], [1.086, 12.936, 9.135], [12.143, 1.421, 5.635], [12.068, 4.69, 3.724], [6.656, 3.692, 5.147], [3.466, 12.195, 12.467], [8.089, 9.43, 3.823], [4.724, 10.976, 1.583], [10.351, 3.382, 2.675], [1.879, 3.925, 11.415], [14.088, 1.571, 2.174], [0.987, 6.483, 4.503], [5.279, 3.266, 1.291], [4.259, 13.608, 5.654], [10.679, 5.584, 5.515], [0.756, 4.218, 5.553], [9.742, 7.782, 4.824], [12.264, 2.545, 7.781], [4.887, 13.878, 13.73], [13.582, 2.864, 4.251], [9.371, 8.411, 7.16], [11.078, 1.791, 1.017], [10.07, 3.453, 8.427], [14.23, 4.565, 10.2], [4.803, 11.595, 4.188], [10.992, 10.413, 2.195], [13.866, 4.35, 7.741], [3.551, 1.123, 4.16], [8.092, 10.48, 7.396], [2.218, 12.63, 6.762], [8.949, 3.907, 6.293], [2.09, 0.762, 2.111], [13.902, 13.021, 13.681], [7.43, 3.62, 0.024], [2.544, 1.616, 11.806], [1.177, 11.204, 12.795]], "Sb": [[7.57, 6.535, 7.71], [6.893, 10.501, 9.861], [3.473, 7.343, 3.714], [2.479, 7.855, 10.442], [3.485, 1.66, 0.015], [11.664, 9.902, 12.921], [14.106, 7.153, 10.726], [9.322, 10.581, 0.024], [5.076, 2.274, 8.469], [9.568, 5.767, 9.733], [9.124, 11.932, 3.501], [11.344, 7.924, 8.912]], "Te": [[0.666, 10.536, 10.284], [4.918, 10.104, 13.047], [12.596, 12.873, 8.335], [6.406, 8.706, 1.94], [9.384, 12.46, 6.266], [6.214, 9.717, 5.671], [1.478, 4.302, 1.668], [6.018, 1.685, 3.325], [5.605, 8.14, 9.061], [4.538, 4.931, 6.184], [12.113, 14.13, 2.28], [3.828, 5.179, 10.363], [13.369, 6.8, 2.694], [2.307, 12.619, 1.493], [0.647, 13.84, 4.984], [13.257, 10.654, 0.868], [9.118, 1.37, 9.613], [9.65, 1.825, 4.692], [13.262, 2.754, 14.325], [2.15, 7.68, 7.582], [8.902, 8.935, 11.075], [2.602, 10.43, 5.145], [0.347, 0.32, 11.288], [6.456, 13.001, 1.179], [11.704, 12.623, 12.168], [2.01, 8.885, 1.782], [3.925, 12.646, 9.881], [13.216, 9.989, 5.678], [8.848, 1.383, 14.112], [10.137, 6.726, 0.952], [7.005, 5.726, 3.535], [4.196, 6.17, 13.887], [14.223, 6.952, 13.497], [7.774, 4.829, 12.116], [6.555, 0.461, 11.98], [2.376, 1.769, 7.915], [6.298, 0.139, 7.004], [11.96, 3.992, 11.397]]}}, "structure_relaxed_by_dft": {"cubic_cell_side_angstrom": 14.498, "positions_angstrom": {"Ge": [[8.356, 8.169, 14.492], [2.407, 8.927, 13.463], [4.473, 0.838, 10.671], [7.031, 7.555, 12.355], [12.615, 0.903, 9.655], [11.1, 1.458, 11.643], [11.871, 8.797, 3.94], [8.703, 4.744, 1.707], [12.575, 6.407, 7.285], [2.824, 3.068, 5.696], [3.985, 5.265, 1.958], [1.799, 5.303, 13.677], [0.681, 11.501, 3.517], [12.465, 13.495, 5.735], [14.426, 7.8, 6.427], [1.133, 13.129, 9.28], [12.222, 1.507, 5.715], [12.131, 4.732, 3.747], [6.693, 3.43, 5.168], [3.495, 12.252, 12.64], [8.161, 9.405, 3.859], [4.897, 10.874, 1.459], [10.463, 3.365, 2.634], [1.877, 4.03, 11.516], [14.201, 1.597, 2.268], [0.965, 6.54, 4.589], [5.315, 3.26, 1.217], [4.213, 13.694, 5.657], [10.854, 5.639, 5.606], [0.726, 4.284, 5.665], [9.855, 7.809, 4.919], [12.386, 2.597, 7.886], [4.942, 13.919, 13.874], [13.676, 2.931, 4.327], [9.366, 8.504, 7.223], [11.192, 1.738, 0.971], [10.189, 3.542, 8.422], [14.282, 4.59, 10.347], [4.84, 11.77, 4.047], [11.107, 10.418, 2.232], [13.951, 4.42, 7.866], [3.473, 1.134, 4.2], [8.116, 10.615, 7.373], [2.247, 12.582, 6.846], [9.008, 4.113, 6.359], [2.047, 0.695, 2.179], [14.03, 13.054, 13.885], [7.478, 3.636, 14.383], [2.523, 1.717, 11.991], [1.202, 11.248, 12.955]], "Sb": [[7.544, 6.616, 7.753], [6.919, 10.738, 9.862], [3.471, 7.28, 3.74], [2.474, 7.979, 10.494], [3.477, 1.582, 0.066], [11.915, 9.954, 13.02], [14.199, 7.209, 10.779], [9.533, 10.557, 14.48], [5.104, 2.277, 8.547], [9.634, 5.86, 9.727], [9.208, 11.918, 3.447], [11.384, 8.129, 8.953]], "Te": [[0.662, 10.682, 10.404], [4.954, 10.098, 13.075], [12.592, 13.098, 8.45], [6.523, 8.61, 1.932], [9.452, 12.553, 6.211], [6.236, 9.831, 5.648], [1.487, 4.365, 1.608], [5.865, 1.532, 3.12], [5.654, 8.318, 9.244], [4.584, 4.94, 6.083], [12.276, 14.246, 2.346], [3.815, 5.284, 10.421], [13.465, 6.854, 2.768], [2.379, 12.664, 1.649], [0.618, 13.858, 5.127], [13.389, 10.676, 0.928], [9.117, 1.588, 9.761], [9.731, 1.948, 4.749], [13.435, 2.83, 0.049], [2.235, 7.965, 7.637], [8.964, 9.272, 11.183], [2.672, 10.504, 5.091], [0.308, 0.376, 11.559], [6.638, 12.896, 1.037], [11.929, 12.641, 12.192], [2.06, 8.844, 1.76], [3.866, 12.846, 10.056], [13.282, 10.074, 5.791], [8.911, 1.379, 14.218], [10.267, 6.686, 0.975], [7.106, 5.565, 3.581], [4.279, 6.231, 14.005], [14.346, 7.088, 13.556], [7.998, 4.934, 12.104], [6.573, 0.419, 12.089], [2.415, 1.744, 7.95], [6.263, 0.144, 7.021], [11.987, 4.121, 11.633]]}}, "run_times": ["melt and quench on a learned NEP in LAMMPS, and an anneal on PET-MAD-S 1.6, 6 runs (100 atoms): 1,032 to 1,328 s each on 4 vCPUs (AMD EPYC).", "r²SCAN+rVV10 relaxation in VASP, 6 runs (100 atoms): 440 to 1,159 s each on 16 vCPUs (AMD EPYC, Intel Xeon).", "r²SCAN response to a field in VASP, 4 runs (100 atoms): 2,006 to 5,254 s each on 16 vCPUs (AMD EPYC, Intel Xeon).", "r²SCAN+rVV10 force constants in VASP, 4 runs (100 atoms): 454 to 908 s each on 16 vCPUs (AMD EPYC, Intel Xeon).", "r²SCAN+rVV10 elastic constants in VASP, 6 runs (100 atoms): 703 to 1,653 s each on 16 vCPUs (AMD EPYC, Intel Xeon).", "HSE06 levels in VASP, 4 runs (100 atoms): 150 to 199 s each on 16 vCPUs (AMD EPYC, Intel Xeon).", "r²SCAN optical spectrum in VASP, 4 runs (100 atoms): 377 to 794 s each on 16 vCPUs (AMD EPYC)."]}